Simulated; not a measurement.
{"formula": "Eu6TeO12", "space_group": "R-3", "property": "relaxed structure and formation energy", "method": {"name": "r²SCAN", "program": "our DFT code", "known_error": "On oxides and halides in our tests, it missed measured formation enthalpies by 0.07 eV per atom and volumes by 1% on average. Its competing phases and elements may have used any of our builds. Put on one zero, their energies agreed within 0.13 meV per atom in nine of ten, but about one magnetic run in fifty ended in another state."}, "notes": ["A learned potential took the relaxation's first steps, and DFT finished it. No distortion of lower symmetry was looked for, except any that an order of spins or orbitals brings, so the crystal may be unstable against one.", "The values with spin–orbit coupling rest on a further run, with no atom moved and the spins started along c. All the others leave it out. In our tests on six compounds, our DFT code and VASP differed by 0.01 eV per atom on average in the coupling's effect on the formation energy.", "The hull is built from a list of measured and predicted phases of these elements, in the same method. Most of those were relaxed by a learned potential and then loosely by DFT, which in a few left the potential's cell as it was.", "A label such as O1 counts that element's sites, in the structure's order.", "Our list of phases has no other structure of this formula, so none was compared.", "r²SCAN puts Eu's filled 4f levels too high, which narrows the gap of a compound of divalent Eu or closes it, and its volume can be 5% too small. It also binds trivalent Eu too weakly, by about 0.6 eV for each Eu atom beyond its usual error, in our test against measurement.", "Beside the open 4f shell of trivalent Ce, Eu or Yb, the gap in r²SCAN usually opens at the 4f levels, and was 4 to 8 times too narrow in our tests on five oxides.", "r²SCAN can choose the wrong magnetic order, or give one to a crystal that really has none."], "caution": "Some of these results are doubtful; see the notes after them.", "structure": {"cell": {"a": 9.94, "c": 9.584}, "sites": [["Eu", "18f", 0.0459, 0.2556, 0.6495], ["Te", "3a", 0, 0, 0], ["O", "18f", 0.0325, 0.2262, 0.4023], ["O", "18f", 0.0443, 0.1834, 0.8914]], "relaxed_in": "r²SCAN", "before_relaxation": {"source": "a guess, made by putting other elements into another crystal's structure, and relaxing or resizing it with learned potentials", "space_group": "R-3", "cell": {"a": 9.948, "c": 9.556}, "sites": [["Eu", "18f", 0.0455, 0.2545, 0.6497], ["Te", "3a", 0, 0, 0], ["O", "18f", 0.0334, 0.2264, 0.402], ["O", "18f", 0.0429, 0.1824, 0.8913]]}}, "values": {"formation_energy_eV_per_atom": -2.841, "energy_above_hull_meV_per_atom": 0, "cohesive_energy_eV_per_atom": 5.44, "band_gap_eV": 0.26, "gap_is_direct": true, "least_direct_gap_eV": 0.26, "density_g_per_cm3": 7.48, "volume_Å3_per_atom": 14.39, "magnetic_order": "ferromagnetic", "kind_of_order_is_decided_in_this_method": true, "net_moment_μB_per_formula_unit": 36.0, "formation_energy_with_spin_orbit_eV_per_atom": -2.859, "band_gap_with_spin_orbit_eV": 0.27, "dimensions_of_bonding": 3, "is_polar": false, "nearest_neighbours_Å": {"Te–O": 1.95, "Eu–O": 2.22}, "neighbours": {"Eu": "7 O at 2.22 to 2.64 Å", "Te": "6 O at 1.95 Å [TeO₆ octahedron, angles 86 to 94°]", "O1": "4 Eu at 2.22 to 2.38 Å", "O2": "1 Te at 1.95 Å and 3 Eu (1 at 2.43, 1 at 2.52 and 1 at 2.64 Å)"}, "shortest_distances_of_other_pairs_Å": {"Eu–Eu": 3.65}, "lowest_mixture_of_other_formulas": [{"formula": "Eu2O3", "space_group": "Ia-3", "share_of_atoms": 0.526, "formation_energy_eV_per_atom": -3.137}, {"formula": "Eu2TeO6", "space_group": "P2_12_12_1", "share_of_atoms": 0.474, "formation_energy_eV_per_atom": -2.384, "structure_is_by_analogy": true}], "energy_above_that_mixture_meV_per_atom": -61}, "notes_on_the_results": {"notes": ["Through its 7 O, Eu shares edges with 8 Eu and 1 Te, and corners with 2 Eu and 1 Te. Through its 6 O, Te shares edges with 6 Eu, and corners with 6 Eu.", "The formation energy is relative to distorted bcc Eu (antiferromagnetic in r²SCAN), trigonal Te and O₂ molecules.", "The relaxed crystal is itself among the listed phases, one built by analogy with a form of Y₆TeO₁₂.", "Its Eu has a moment of about 6 μB, which marks it as trivalent, or nearly so. The real trivalent ion has no moment in its ground state, since its orbital moment, which is left out here, cancels its spin. r²SCAN also puts its one empty majority-spin 4f level at or just above the Fermi level, which closes any real gap or makes it far too narrow.", "The band gap is direct, at Γ. Both edges of the gap belong to the majority spin.", "Spin–orbit coupling changes the gap by at most a third, and on average narrows the direct gaps by under a third of the least one, so the bands are taken not to be inverted by it."]}, "run_times": {"relaxation_and_ground_state": ["The learned potential PET-OMat, first guess at the structure, which DFT may not use (19 atoms): 8 s on 4 vCPUs (AMD EPYC).", "Our DFT code, r²SCAN single point, 4 runs (19 atoms, spin-polarised): from 23 s (54 k-points, light settings) to 43 s (54 k-points) on 4 vCPUs (Intel Xeon), summing to 2.1 min.", "Our DFT code, r²SCAN single point, 12 runs (spin-polarised): from 6 s (38 atoms, 3×3×3 k-mesh, light settings) to 66 s (38 atoms, 96 k-points) on 16 vCPUs, summing to 4.1 min.", "Our DFT code, r²SCAN relaxation (19 atoms, 81 k-points, spin-polarised, 6 steps): 11 s on 16 vCPUs (AMD EPYC).", "Our DFT code, r²SCAN single point with band energies, 3 runs (19 atoms, spin-polarised): from 8 s (54 k-points, bands at 15 k-points) to 26 s (192 k-points, bands at 91 k-points) on 16 vCPUs (AMD EPYC), summing to 51 s.", "Our DFT code, r²SCAN+SOC single point with band energies, 2 runs (19 atoms, 54 k-points): 19 s (bands at 15 k-points) and 31 s (with a search for the band edges over many further k-points) on 16 vCPUs.", "Together these used 1.7 vCPU-hours."]}}